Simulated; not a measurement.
{"material": "amorphous Ga₀.₅La₀.₅O₁.₀₉N₀.₂₇ on 4H-SiC", "family": "amorphous insulators on GaN and silicon carbide", "design": {"channel": "4H-SiC", "host": "Ga", "guest": "La", "share": 0.5, "nitrogen": 0.2}, "what": "one cell of amorphous Ga₀.₅La₀.₅O₁.₀₉N₀.₂₇", "formula": "Ga22La22N12O48", "method": "Quenched from the melt with the learned potential PET-MAD, which also gave the vibrations, and relaxed with its cell in r²SCAN (our DFT code). The gap with vibrations is from one snapshot, so its difference from the gap at rest is noisy. A gap is at Γ. It passes over one filled level for every 20 anions, and up to as many empty ones that are spread over fewer than ten atoms. The optical permittivity is from r²SCAN in VASP.", "check_against_measurements": {"summary": "Barriers for holes were compared with 18 photoemission values from three groups, mostly of simple oxides on GaN. A change of insulator within one group's values was 0.63 eV off, against 1.03 eV for predicting no change, but among the metal oxides alone it was hardly better than predicting no change. Barriers for electrons failed the same check (1.6 eV off, no better than no change), and oxynitrides, the interface's own dipole and the other properties are unchecked.", "properties": {"barrier for holes": {"bar": "missed, with an error in a change of 0.63 eV, where 0.5 was allowed and predicting no change gives 1.03", "least_change_taken_as_resolved": "0.65 eV"}}, "failed": {"barrier for electrons": "an error in a change of 1.63 eV, against a bar of 0.50 and 1.60 for predicting no change"}}, "known_limit": "Against 12 measured cases on GaN and SiC, ten of this method's conduction edges were within about 0.8 eV, as often high as low. MgO's was about 3 eV too low, and that of an oxide of Al and Ti 1.5 eV too high. So a change in the barrier for electrons between insulators was no better than predicting none.", "caveats": ["By our own rule, a cell is partly crystallised if its cations' strongest Bragg peak is over half a perfect crystal's. Glassy ones have 0.15 to 0.4 of it, and some lie between.", "The hybrid's gaps of these glasses can miss those of real films by about 2 eV either way. Silica's is 9.9 eV against a measured 8.9 (Afanas'ev and Stesmans, 2000), and MgO's barriers on GaN are 2.3 eV for holes and 0.1 for electrons, against a measured 1.2 and 2.8 (Supardan and colleagues, 2019)."], "quench_ps": 14.1, "partly_crystallised": false, "density_g_cm3": 5.725, "optical_permittivity_zz": 4.212, "gap_ev": {"r2scan": 2.701, "hse06": 3.549, "dielectric_dependent_pbe0": 4.174, "dielectric_dependent_pbe0_with_vibrations": 4.059}, "cations": {"Ga": {"anions_around": 4.0, "median_bond_angstrom": 1.889}, "La": {"anions_around": 6.818, "median_bond_angstrom": 2.526}}, "largest_force_left_ev_angstrom": 0.058, "structure_from_learned_potential": {"lattice_angstrom": [[11.717, 0.0, 0.0], [0.0, 11.717, 0.0], [0.0, 0.0, 11.717]], "sites_fractional": [["Ga", 0.647, 0.5955, 0.7761], ["Ga", 0.2023, 0.6362, 0.3544], ["O", 0.6927, 0.3401, 0.0479], ["La", 0.515, 0.7431, 0.3308], ["O", 0.0319, 0.5539, 0.6965], ["O", 0.6157, 0.8094, 0.5076], ["N", 0.8022, 0.6577, 0.7653], ["La", 0.4397, 0.4993, 0.5424], ["O", 0.4961, 0.9805, 0.8513], ["La", 0.2448, 0.5346, 0.0936], ["Ga", 0.6354, 0.9566, 0.4427], ["O", 0.9336, 0.876, 0.8439], ["La", 0.6606, 0.301, 0.5975], ["La", 0.6077, 0.9776, 0.1546], ["Ga", 0.1415, 0.1439, 0.3455], ["Ga", 0.1646, 0.0339, 0.5573], ["O", 0.6248, 0.2784, 0.7932], ["O", 0.8421, 0.3922, 0.6854], ["O", 0.6746, 0.0987, 0.9844], ["N", 0.9995, 0.8394, 0.3026], ["O", 0.8916, 0.6813, 0.1263], ["Ga", 0.39, 0.0659, 0.924], ["La", 0.2966, 0.2216, 0.128], ["O", 0.829, 0.1927, 0.5465], ["La", 0.0555, 0.0737, 0.8725], ["O", 0.6471, 0.531, 0.9195], ["N", 0.871, 0.6191, 0.3779], ["La", 0.3304, 0.6138, 0.8038], ["La", 0.5175, 0.8704, 0.6741], ["O", 0.3742, 0.2235, 0.9255], ["O", 0.7872, 0.995, 0.4201], ["O", 0.1321, 0.3433, 0.0669], ["O", 0.2463, 0.2665, 0.3414], ["O", 0.4656, 0.8133, 0.1491], ["Ga", 0.7494, 0.1961, 0.0891], ["O", 0.0315, 0.182, 0.2411], ["Ga", 0.272, 0.7777, 0.5167], ["La", 0.8178, 0.5123, 0.0468], ["O", 0.4648, 0.2976, 0.5283], ["O", 0.6988, 0.3364, 0.4018], ["N", 0.0464, 0.4225, 0.4493], ["N", 0.7085, 0.9211, 0.7424], ["La", 0.5169, 0.3736, 0.9346], ["Ga", 0.8951, 0.5166, 0.7728], ["O", 0.6641, 0.5904, 0.1748], ["O", 0.8472, 0.0195, 0.1921], ["O", 0.1971, 0.5034, 0.9084], ["Ga", 0.1021, 0.5314, 0.5602], ["La", 0.2671, 0.899, 0.1713], ["O", 0.2496, 0.1649, 0.575], ["O", 0.3825, 0.6926, 0.5899], ["O", 0.6916, 0.851, 0.9674], ["La", 0.9981, 0.2791, 0.6204], ["Ga", 0.848, 0.9014, 0.2963], ["O", 0.2964, 0.5099, 0.3564], ["Ga", 0.9608, 0.4917, 0.3276], ["La", 0.409, 0.121, 0.4533], ["O", 0.1683, 0.7341, 0.1087], ["N", 0.1297, 0.6826, 0.4976], ["O", 0.6676, 0.1741, 0.2215], ["Ga", 0.9796, 0.0709, 0.1296], ["O", 0.1131, 0.02, 0.0704], ["N", 0.9375, 0.4407, 0.9077], ["Ga", 0.0294, 0.729, 0.1841], ["O", 0.2342, 0.4344, 0.5795], ["O", 0.5313, 0.7052, 0.7999], ["O", 0.2617, 0.033, 0.8347], ["O", 0.299, 0.7644, 0.3522], ["O", 0.6257, 0.5214, 0.638], ["Ga", 0.2402, 0.9205, 0.73], ["La", 0.0225, 0.7576, 0.7216], ["Ga", 0.7821, 0.6787, 0.2483], ["La", 0.7411, 0.6509, 0.5316], ["O", 0.9075, 0.1355, 0.7559], ["N", 0.292, 0.9281, 0.5726], ["O", 0.4183, 0.3681, 0.1341], ["La", 0.5613, 0.7003, 0.0145], ["N", 0.893, 0.399, 0.216], ["O", 0.0855, 0.9715, 0.6829], ["O", 0.3994, 0.5919, 0.9907], ["O", 0.2594, 0.0514, 0.3018], ["O", 0.5697, 0.5661, 0.4007], ["Ga", 0.9816, 0.7407, 0.4299], ["Ga", 0.0893, 0.3866, 0.8997], ["Ga", 0.2051, 0.3927, 0.4197], ["La", 0.8063, 0.2701, 0.858], ["N", 0.1134, 0.2655, 0.7978], ["O", 0.0521, 0.0994, 0.4681], ["O", 0.39, 0.0421, 0.0801], ["O", 0.4147, 0.4431, 0.7583], ["N", 0.7089, 0.8195, 0.2709], ["O", 0.5709, 0.0496, 0.5551], ["Ga", 0.99, 0.3067, 0.1312], ["Ga", 0.6536, 0.9869, 0.8779], ["N", 0.9093, 0.1925, 0.0401], ["O", 0.9051, 0.7961, 0.5593], ["Ga", 0.7885, 0.8112, 0.8365], ["La", 0.6039, 0.408, 0.2567], ["La", 0.8294, 0.1982, 0.3505], ["La", 0.8529, 0.9989, 0.6216], ["O", 0.0881, 0.587, 0.2551], ["La", 0.303, 0.2769, 0.7298], ["O", 0.214, 0.7791, 0.7828], ["O", 0.5194, 0.971, 0.336]]}, "structure_after_r2scan": {"lattice_angstrom": [[11.408, -0.071, -0.092], [-0.071, 11.694, -0.105], [-0.092, -0.105, 12.017]], "sites_fractional": [["Ga", 0.6508, 0.5971, 0.7761], ["Ga", 0.2036, 0.6313, 0.3585], ["O", 0.6893, 0.3414, 0.0443], ["La", 0.5156, 0.7383, 0.3258], ["O", 0.0384, 0.5569, 0.6964], ["O", 0.6147, 0.8111, 0.5039], ["N", 0.8089, 0.6612, 0.7642], ["La", 0.4382, 0.4984, 0.5449], ["O", 0.4898, 0.977, 0.848], ["La", 0.2491, 0.5357, 0.094], ["Ga", 0.6336, 0.9568, 0.4405], ["O", 0.9437, 0.8786, 0.847], ["La", 0.662, 0.2973, 0.6004], ["La", 0.6098, 0.9791, 0.1582], ["Ga", 0.1407, 0.1403, 0.3427], ["Ga", 0.1571, 0.0315, 0.5509], ["O", 0.6207, 0.2811, 0.7934], ["O", 0.8467, 0.3911, 0.6882], ["O", 0.665, 0.0967, 0.9872], ["N", 0.0033, 0.8377, 0.3057], ["O", 0.89, 0.6819, 0.13], ["Ga", 0.3902, 0.0674, 0.9249], ["La", 0.2968, 0.2206, 0.1292], ["O", 0.8322, 0.1925, 0.5454], ["La", 0.0524, 0.0696, 0.8712], ["O", 0.6559, 0.5342, 0.9161], ["N", 0.8681, 0.6183, 0.3758], ["La", 0.3273, 0.6143, 0.807], ["La", 0.5171, 0.864, 0.673], ["O", 0.3742, 0.2248, 0.9309], ["O", 0.7882, 0.9971, 0.4151], ["O", 0.1333, 0.3463, 0.0687], ["O", 0.2493, 0.263, 0.3455], ["O", 0.4629, 0.8094, 0.1468], ["Ga", 0.7455, 0.199, 0.0857], ["O", 0.0333, 0.1833, 0.2369], ["Ga", 0.2738, 0.7781, 0.5169], ["La", 0.8199, 0.5113, 0.0483], ["O", 0.4604, 0.2945, 0.5398], ["O", 0.6949, 0.3323, 0.4058], ["N", 0.0405, 0.4205, 0.4486], ["N", 0.7096, 0.9202, 0.7466], ["La", 0.5141, 0.3811, 0.9374], ["Ga", 0.8999, 0.5185, 0.7745], ["O", 0.6585, 0.5888, 0.1746], ["O", 0.847, 0.0176, 0.1915], ["O", 0.1947, 0.5096, 0.9148], ["Ga", 0.1, 0.5309, 0.5592], ["La", 0.27, 0.8992, 0.1716], ["O", 0.2375, 0.167, 0.5777], ["O", 0.3839, 0.6927, 0.5921], ["O", 0.6969, 0.8531, 0.9659], ["La", 0.0046, 0.2767, 0.6232], ["Ga", 0.851, 0.9031, 0.2958], ["O", 0.2989, 0.5061, 0.366], ["Ga", 0.9573, 0.4894, 0.3272], ["La", 0.4058, 0.1192, 0.4592], ["O", 0.1698, 0.7328, 0.1115], ["N", 0.129, 0.6808, 0.4962], ["O", 0.6687, 0.1799, 0.218], ["Ga", 0.9775, 0.0721, 0.1249], ["O", 0.1147, 0.0242, 0.0668], ["N", 0.9367, 0.445, 0.9085], ["Ga", 0.0323, 0.7274, 0.1897], ["O", 0.2309, 0.4307, 0.5795], ["O", 0.5322, 0.7046, 0.8006], ["O", 0.2603, 0.0424, 0.8275], ["O", 0.3012, 0.7617, 0.3555], ["O", 0.6268, 0.5205, 0.6405], ["Ga", 0.2409, 0.929, 0.7231], ["La", 0.0213, 0.7606, 0.7155], ["Ga", 0.7803, 0.6785, 0.2489], ["La", 0.7372, 0.6463, 0.5281], ["O", 0.9022, 0.1347, 0.7544], ["N", 0.2922, 0.9316, 0.5697], ["O", 0.4184, 0.3706, 0.1379], ["La", 0.5672, 0.7015, 0.015], ["N", 0.8866, 0.396, 0.2154], ["O", 0.0797, 0.9733, 0.6753], ["O", 0.4083, 0.5831, 0.9886], ["O", 0.2605, 0.0477, 0.3029], ["O", 0.5743, 0.5678, 0.4049], ["Ga", 0.9811, 0.7409, 0.4291], ["Ga", 0.0903, 0.3869, 0.9026], ["Ga", 0.2028, 0.3879, 0.4228], ["La", 0.8058, 0.2716, 0.8578], ["N", 0.1141, 0.2684, 0.7997], ["O", 0.0465, 0.0947, 0.4575], ["O", 0.3915, 0.0409, 0.0765], ["O", 0.4104, 0.4458, 0.7588], ["N", 0.7073, 0.8199, 0.268], ["O", 0.5787, 0.0517, 0.5547], ["Ga", 0.9896, 0.3064, 0.1329], ["Ga", 0.6508, 0.9848, 0.8793], ["N", 0.9075, 0.1931, 0.0384], ["O", 0.9029, 0.798, 0.5546], ["Ga", 0.7938, 0.8134, 0.8381], ["La", 0.6087, 0.4052, 0.2568], ["La", 0.8326, 0.1986, 0.3528], ["La", 0.8447, 0.0007, 0.6178], ["O", 0.0895, 0.5837, 0.2557], ["La", 0.3081, 0.2722, 0.7323], ["O", 0.2208, 0.7865, 0.774], ["O", 0.5162, 0.9741, 0.3352]]}, "run_times": ["r²SCAN and HSE06 on the channel's crystal in our DFT code (8 atoms): 8 s on 16 vCPUs (Intel Xeon).", "melt, quench and vibrations of the glass with PET-MAD, 6 runs (104 atoms): 1,537 to 4,148 s each on 4 vCPUs (AMD EPYC).", "r²SCAN relaxation of the glass in our DFT code, 6 runs (104 atoms): 262 to 788 s each on 16 vCPUs (Intel Xeon).", "levels of the glass in our DFT code, once with HSE06 and twice with dielectric-dependent PBE0, 6 runs (104 atoms): 551 to 705 s each on 16 vCPUs (Intel Xeon).", "melt and quench of the insulator on the channel with PET-MAD, 10 runs (278 atoms): 1,069 to 2,446 s each on 16 vCPUs (AMD EPYC).", "r²SCAN relaxation of the stack in our DFT code, 10 runs (374 atoms): 213 to 881 s each on 16 vCPUs (Intel Xeon)."]}